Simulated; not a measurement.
{"formula": "CeNiScSe3", "space_group": "Cmcm", "property": "orbital make-up of the electronic states", "method": {"name": "r²SCAN, with Löwdin's projections of the states", "program": "our DFT code", "known_error": "In our tests on 61 crystals, our DFT code and VASP agreed within 0.05 eV on a centre and 1 point on a share nine times in ten, but another choice of orbitals often changes a share by 10 to 60% of itself, and typically moves a centre by 0.1 eV, or by 0.3 for an early metal's d and 0.7 for a metal's p."}, "notes": ["Our DFT code projects the states on free atoms' orbitals, made orthogonal by Löwdin's method, and our own script averages over energy, so counts and shares are approximate.", "A shell's centre is the mean energy of the middle 80% of its filled states, over all its element's atoms, and its marks are the means around their 10% and 90% points. Its count includes its share of the bonds, so a formally empty shell has one too.", "Energies are from the Fermi level, and states are counted down to −12 eV, or −17 for Ce 5d, Sc 3d and Se 4p. A shell may have gaps between its marks, so its centre is a mean and needn't be a level. Weight in a distant band can pull a mark far out, and the centre too.", "Densities of states are of both spins, and are converged to about 5%, except beside narrow peaks and in dips. Those at the Fermi level are averaged over about 0.1 eV, so beside a steep edge they take in its tail.", "The rest of the states lies in shells that aren't named, such as most elements' outer s, or in no orbital, as between the atoms. Most metals' empty p shells aren't projected on, so their neighbours' counts and shares take in part of that weight.", "The d shells of Ce and Sc are wide enough to take in part of the neighbours' states, so their weight in the filled states and at the Fermi level can be too high.", "These states are calculated without spin–orbit coupling, which would split Ce 4f and Se 4p.", "The remaining notes are on the crystal's structure and ground state.", "r²SCAN leaves the 4f electron of trivalent Ce at the Fermi level, which can make an insulator a metal. A partly filled 4f shell has several states in r²SCAN, and a calculation can end in one that is up to 0.1 eV per atom above the lowest.", "r²SCAN can give a metal moments that are too large, or that the real one lacks, and can choose the wrong order."], "caution": "The crystal's structure or ground state is in some doubt; see the notes after the results.", "values": {"filled_shells": {"Ce 5d": {"electrons_per_atom": 1.9, "centre_eV": null, "lower_mark_eV": null, "upper_mark_eV": -1.1}, "Ce 4f": {"electrons_per_atom": 1.3, "centre_eV": -0.66, "lower_mark_eV": -2.4, "upper_mark_eV": -0.4}, "Ni 3d": {"electrons_per_atom": 9.0, "centre_eV": -1.5, "lower_mark_eV": -3.9, "upper_mark_eV": -0.7}, "Sc 3d": {"electrons_per_atom": 1.8, "centre_eV": null, "lower_mark_eV": null, "upper_mark_eV": -0.9}, "Se 4p": {"electrons_per_atom": 4.6, "centre_eV": -4.38, "lower_mark_eV": -5.9, "upper_mark_eV": -2.5}}, "states_at_the_fermi_level_per_eV_per_atom": 0.03, "mean_states_per_eV_per_atom_in_ranges_from_the_fermi_level": {"−1.5 to 0 eV": 0.91, "−0.3 to 0 eV": 0.081, "0 to 0.3 eV": 0.18, "0 to 1.5 eV": 1.55}, "shares_at_the_fermi_level_percent": {"Sc 3d": 29, "Ni 3d": 26, "Ce 4f": 16, "Ce 5d": 15, "Se 4p": 11, "the rest": 4}, "states_at_the_fermi_level_per_eV_per_atom_of_its_element": {"Ce 5d": 0.028, "Ce 4f": 0.029, "Ni 3d": 0.047, "Sc 3d": 0.052, "Se 4p": 0.006}}, "structure": {"cell": {"a": 3.921, "b": 12.902, "c": 9.959}, "sites": [["Ce", "4c", 0, 0.2513, 0.25], ["Ni", "4c", 0, 0.5282, 0.25], ["Sc", "4a", 0, 0, 0], ["Se", "4c", 0, 0.9236, 0.25], ["Se", "8f", 0, 0.3585, 0.5623]], "relaxed_in": "r²SCAN", "starting_structure": "a calculated one from the Open Quantum Materials Database"}, "ground_state": {"method": "r²SCAN", "program": "our DFT code", "energy_above_hull_meV_per_atom": 88, "magnetic_order": "ferromagnetic", "kind_of_order_is_decided_in_this_method": false}, "notes_on_the_results": {"notes": ["Part of Ce 5d lies far down, among the s bands, which pull its lower mark down to −12.0 eV, and can pull its centre too, which comes out at −4.46 eV, so neither is given as a value.", "Part of Sc 3d lies far down, among the s bands, which pull its lower mark down to −9.0 eV, and can pull its centre too, which comes out at −3.49 eV, so neither is given as a value.", "Within 1.5 eV of the Fermi level the density of states, per eV and atom and averaged over about 0.1 eV, is highest (4.28) at +1.40 eV. Within 1.5 eV of the Fermi level it is lowest (0.026) at −0.05 eV.", "The remaining notes are on the crystal's structure and ground state.", "The magnetic order is undecided, since the lowest states are too close to rank with confidence.", "A distortion to a lower symmetry shifts atoms by up to 0.02 Å, which is averaged out in the structure that is given.", "The ground state's bands, in r²SCAN, touch or overlap only slightly, and that functional can close a real gap."]}, "run_times": {"this_property": ["Our DFT code, r²SCAN single point with density of states (24 atoms, 120 k-points, 630-point k-mesh for the density of states, spin-polarised): 13 min on 16 vCPUs (Intel Xeon)."]}}